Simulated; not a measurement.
{"formula": "Tl3AsS4", "space_group": "Pnma", "property": "relaxed structure and ground state", "method": {"name": "optB88-vdW", "program": "VASP 6.6.1", "in_general": "The crystal is relaxed with density functional theory in VASP, a plane-wave PAW code, using optB88-vdW, a nonlocal van der Waals functional, with spin. DFT starts from a learned potential's guess (PET-MAD or PET-OMat) where that lies near the starting structure, and from the starting structure too where the guess goes far. A few collinear magnetic orders are tried wherever a moment survives, and the relaxation keeps the starting symmetry unless such an order lowers it. All this is at 0 K, for perfectly ordered crystals, without zero-point energy, spin–orbit coupling or a Hubbard U. VASP gives the energies, forces and stresses, and our own optimiser moves the atoms and the cell, with the stress corrected for the finite cutoff.", "caveats": ["Spin–orbit coupling, which is left out, may narrow this gap. In our tests on 202 insulators with thallium, pooled over methods from PBE and r²SCAN to hybrids and G₀W₀, it took 0.15 eV off the gap in the median, and up to 1.0."]}, "structure": {"cell": {"a": 8.99, "b": 10.921, "c": 9.199}, "sites": [["Tl", "4c", 0.1151, 0.25, 0.1064], ["Tl", "8d", 0.0645, 0.5498, 0.3055], ["As", "4c", 0.2205, 0.25, 0.5251], ["S", "4c", 0.1914, 0.25, 0.7652], ["S", "4c", 0.4965, 0.25, 0.0728], ["S", "8d", 0.1538, 0.5847, 0.9649]], "relaxed_in": "optB88-vdW", "starting_structure": "a measured one from the Crystallography Open Database", "before_relaxation": {"space_group": "Pnma", "cell": {"a": 8.894, "b": 10.855, "c": 9.079}, "sites": [["Tl", "4c", 0.1163, 0.25, 0.1094], ["Tl", "8d", 0.0612, 0.5494, 0.3042], ["As", "4c", 0.2193, 0.25, 0.5256], ["S", "4c", 0.194, 0.25, 0.7662], ["S", "4c", 0.496, 0.25, 0.068], ["S", "8d", 0.1557, 0.5869, 0.9646]]}}, "values": {"volume_Å3_per_atom": 28.22, "density_g_per_cm3": 6.0, "formation_energy_eV_per_atom": -0.343, "band_gap_eV": 1.37, "least_direct_gap_eV": 1.43, "magnetic_order": "none"}, "measured": ["Measured at an unlisted temperature: a = 8.894 Å, b = 10.855 Å and c = 9.079 Å (Wilson et al., American Mineralogist 78, 1096, 1993; COD 9001566). The relaxed volume is 3.0% larger. In the measured cell, the relaxed fractional coordinates put every atom within 0.05 Å of its measured place."], "notes_on_the_results": {"notes": ["Relaxed Tl₃AsS₄: space group Pnma, 32 atoms in the primitive cell, 28.22 Å³ per atom, 6.00 g/cm³", "Neighbours: Tl1 has 5 S at 3.09 to 3.44 Å and 2 Tl at 3.78 Å [2 more S at 3.90 Å]. Tl2 has 7 S at 3.12 to 3.51 Å and 1 Tl at 3.78 Å. As has 4 S (2 at 2.20, 1 at 2.21 and 1 at 2.22 Å) [AsS₄ tetrahedron]. S1 has 1 As at 2.22 Å and 5 Tl (2 at 3.12, 1 at 3.21 and 2 at 3.24 Å). S2 has 1 As at 2.21 Å and 6 Tl at 3.14 to 3.51 Å. S3 has 1 As at 2.20 Å and 4 Tl at 3.09 to 3.49 Å. The shortest Tl–As distance is 3.71 Å.", "Formation energy: −0.343 eV per atom, from hcp Tl (space group P6_3/mmc), grey As (space group R-3m) and orthorhombic S₈ (space group Fddd).", "Magnetism: no moments survive from a start with parallel spins.", "Band gap (optB88-vdW): 1.37 eV, indirect, from the zone-boundary point k = (0, 0, 0.5) to a point near k = (0.22, 0, 0). The least direct gap is 1.43 eV, at a point near k = (0, 0, 0.22). Spin–orbit coupling, which is left out, may narrow this gap. In our tests on 202 insulators with thallium, pooled over methods from PBE and r²SCAN to hybrids and G₀W₀, it took 0.15 eV off the gap in the median, and up to 1.0. Here k is in the reciprocal axes of the conventional cell."]}, "run_times": {"this_calculation": ["The learned potential PET-MAD, first guess at the structure, which DFT may not use (32 atoms): 12 s on 4 vCPUs (Intel Xeon).", "VASP, optB88-vdW single point (32 atoms, 8 k-points, spin-polarised, light settings): 4.1 min on 32 vCPUs (AMD EPYC).", "The learned potential PET-OMat, finite-difference Hessian to precondition DFT's relaxation, 2 runs (32 atoms): 11 to 19 s each on 4 vCPUs.", "VASP, optB88-vdW relaxation, 2 runs (32 atoms): 13 min (36 k-points, 3 steps) and 15 min (8 k-points, 6 steps) on 32 vCPUs (AMD EPYC).", "VASP, optB88-vdW single point with band energies (32 atoms, 3×3×3 k-mesh, bands at 89 k-points): 24 min on 32 vCPUs (AMD EPYC).", "Together these used 30 vCPU-hours."]}}